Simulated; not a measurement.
{"formula": "Ba4Sn3MoO12", "space_group": "I4/mmm", "property": "magnetic ground state among collinear orders", "method": {"name": "r²SCAN+U (U = 2.7 eV on Mo)", "program": "dft", "known_error": "On oxides and halides with a U in our tests, it told rightly whether a magnet has a net moment or is an antiferromagnet in 158 of 184, missed measured ordered moments by 0.3 μB on average, and gave an order to 10 of 11 that really have none. Its competing phases and elements may have used any of our builds. Put on one zero, their energies agreed within 0.13 meV per atom in nine of ten, but about one magnetic run in fifty ended in another state."}, "notes": ["The moments are spins alone, and a site's is that within a sphere whose radius is about 0.4 of its atom's shortest bond. That holds only a third to three quarters of a 4d or 5d ion's spin.", "A label such as O2 counts that element's sites, in the structure's order.", "The values with spin–orbit coupling rest on a further run, with no atom moved and the spins started along c. All the others leave it out.", "The gap in r²SCAN+U may be too narrow, but a U on Mo or W can also open a gap in a crystal that is really a metal.", "With a U, an order of the d orbitals can distort a crystal far more than it really does."], "caution": "Some of these results are doubtful; see the notes after them.", "structure": {"cell": {"a": 8.218, "c": 8.305}, "sites": [["Ba", "8f", 0.25, 0.25, 0.25], ["Sn", "2a", 0, 0, 0], ["Sn", "4c", 0, 0.5, 0], ["Mo", "2b", 0, 0, 0.5], ["O", "4d", 0, 0.5, 0.25], ["O", "4e", 0, 0, 0.2458], ["O", "8i", 0.2518, 0, 0], ["O", "8j", 0.2535, 0.5, 0]], "relaxed_in": "r²SCAN+U (U = 2.7 eV on Mo)", "starting_structure": "a calculated one from the Alexandria database"}, "values": {"magnetic_order": "antiferromagnetic", "kind_of_order_is_decided_in_this_method": false, "net_moment_μB_per_formula_unit": 0.0, "site_moments_μB": {"Mo": [1.12, -1.12], "O2": [0.05, -0.05]}, "with_spin_orbit": {"sizes_of_spin_moments_μB": {"Mo": 1.12}}, "without_it_on_the_same_k_points": {"sizes_of_spin_moments_μB": {"Mo": 1.12}}, "list_of_orders": [{"order": "the ground state's order (spins opposed in half of the Mo–Mo pairs at 7.14 Å)", "energy_meV_per_magnetic_atom": -0.4}, {"order": "parallel spins", "energy_meV_per_magnetic_atom": 0}, {"order": "spins opposed in all of the Mo–Mo pairs at 7.14 Å", "energy_meV_per_magnetic_atom": 0.0}, {"order": "no moments", "energy_meV_per_magnetic_atom": 1810}]}, "ground_state": {"method": "r²SCAN+U", "program": "dft", "energy_above_hull_meV_per_atom": 12}, "notes_on_the_results": {"notes": ["By their coarse meshes of k-points, the list's energies can be several meV off.", "The crystal's relaxation began in space group Im-3m with 20 atoms in the primitive cell, and didn't keep that symmetry.", "The magnetic order is undecided, since the lowest states are too close to rank with confidence. One of them has a net moment of 2.0 μB per formula unit, and the values are for another. Spins are opposed in half of the Mo–Mo pairs at 7.14 Å and in all at 8.22 Å. The spins form alternating (1 −1 0) layers, 5.8 Å apart. In the usual cubic axes of the undistorted crystal, they are (110) layers. With its spins parallel, the net moment is 2.00 μB per formula unit, which counts the spin outside the spheres too. The spins lie 7.1 Å or more apart and hardly couple, so they would be paramagnetic at all but the lowest temperatures.", "This is the lowest state found from four collinear starts. The list's distances and energies, per Mo, are from rougher runs with fewer k-points, on the structure relaxed from parallel spins. With the full k-points, and relaxed only where that promised a gain, this state lies 0.3 meV per Mo below parallel spins. Relaxing this order promised next to no gain, so its structure is the one to which the parallel start relaxed. The gap depends on the order: in r²SCAN+U and on the same k-points, another state, with a net moment of 2.0 μB per formula unit, has a gap that is 0.11 eV narrower. In the list, the state at +1810 is a metal.", "The electrons with a U may settle in several states, and this is the lowest that a search found in this cell. The orbitals with a U have less symmetry than the starting structure, and the atoms were free to follow. A run that starts from free atoms' orbitals, with high parallel spins, ends instead in a metal. That lies 22 meV per atom above the lowest state that a search of the orbitals finds, with both on a starting guess that a learned potential had relaxed and DFT hadn't."]}}